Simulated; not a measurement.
{"material": "amorphous Si₇₃Al₂₇ oxynitride with 43% N", "nominal_atomic_percent": {"Al": 10.65, "N": 26.04, "O": 34.51, "Si": 28.8}, "how_its_cells_were_made": "The learned potential PET-MAD-S 1.6 cooled 6 melts of about 104 atoms (starting temperature 3900 to 4300 K) at 85 to 94 K/ps, with its pressure corrected to DFT's, to 45% of their starting temperature, and then to 300 K in a few ps. VASP, in r²SCAN+rVV10 without spin, then relaxed each glass's atoms and volume at 0 K. Springs kept the hot anions from pairing. So fast a quench leaves more disorder than a real glass has, and the composition may really crystallise or unmix.", "cell": "Number 6 of 6. One cell's values scatter about the glass's.", "atoms_in_the_cell": {"Al": 11, "N": 27, "O": 36, "Si": 30}, "structure": {"method": "A learned potential's quench, last relaxed in r²SCAN+rVV10 by our DFT code.", "cubic_cell_side_angstrom": 10.665, "positions_angstrom": {"Al": [[7.54, 9.79, 0.28], [4.82, 9.36, 1.27], [6.42, 2.47, 4.9], [8.87, 1.16, 6.43], [3.4, 7.05, 0.67], [0.67, 0.1, 2.46], [1.41, 2.08, 6.78], [3.01, 4.88, 5.79], [4.56, 9.72, 4.93], [4.8, 6.59, 4.73], [6.07, 1.57, 7.98]], "N": [[7.16, 4.83, 7.48], [0.48, 5.08, 4.5], [0.37, 7.1, 8.41], [3.11, 7.46, 8.25], [6.11, 4.31, 4.82], [4.86, 1.28, 9.3], [6.57, 8.78, 1.44], [3.31, 5.73, 4.22], [0.89, 1.89, 1.76], [6.32, 6.84, 3.71], [9.54, 9.26, 7.92], [6.51, 2.08, 3.06], [4.66, 0.53, 1.49], [2.56, 3.09, 0.25], [9.16, 0.11, 9.89], [4.57, 5.59, 6.59], [1.93, 0.88, 5.46], [4.7, 1.04, 4.7], [5.76, 3.08, 0.64], [9.52, 0.43, 2.42], [2.48, 2.37, 8.29], [1.65, 5.59, 6.7], [3.35, 2.43, 3.09], [7.44, 0.53, 7.48], [2.86, 9.3, 4.35], [1.65, 4.73, 2.15], [8.65, 2.62, 0.9]], "O": [[2.72, 3.15, 5.71], [8.55, 5.34, 4.33], [1.42, 7.29, 3.18], [4.72, 8.1, 6.0], [8.44, 2.82, 8.74], [9.66, 3.21, 3.26], [4.48, 4.12, 9.21], [10.36, 5.49, 10.46], [5.9, 7.12, 8.27], [0.24, 9.89, 4.09], [3.76, 8.68, 10.45], [1.23, 9.31, 9.44], [6.63, 5.34, 10.12], [7.23, 4.59, 2.29], [2.09, 5.06, 9.22], [8.49, 6.61, 8.91], [6.94, 0.79, 0.13], [3.8, 8.06, 2.15], [4.36, 5.63, 0.68], [8.07, 2.73, 6.04], [7.12, 9.16, 9.36], [10.41, 1.7, 6.97], [2.3, 0.63, 10.27], [1.68, 6.87, 0.6], [10.01, 5.8, 2.17], [8.63, 0.21, 5.03], [5.59, 2.78, 6.76], [3.26, 10.2, 8.17], [1.04, 9.02, 6.45], [9.84, 4.52, 6.97], [9.99, 7.05, 6.02], [5.84, 9.41, 3.87], [0.05, 2.21, 9.9], [9.78, 8.23, 10.48], [1.73, 9.59, 1.87], [8.41, 8.75, 3.46]], "Si": [[9.75, 2.09, 2.1], [5.29, 4.56, 10.58], [1.53, 9.93, 5.2], [2.79, 8.94, 9.11], [9.09, 1.92, 10.01], [3.24, 0.99, 8.96], [1.83, 6.28, 8.19], [10.29, 9.47, 9.51], [9.81, 4.84, 3.47], [6.82, 8.38, 3.08], [5.46, 1.41, 0.22], [0.63, 5.74, 1.13], [2.29, 3.18, 1.95], [9.9, 6.8, 9.63], [7.02, 5.3, 3.75], [10.5, 8.13, 7.11], [5.84, 4.44, 6.49], [4.9, 1.45, 2.93], [4.57, 7.14, 7.37], [2.91, 3.69, 9.34], [1.8, 5.74, 3.58], [8.09, 10.03, 8.45], [3.14, 1.86, 4.73], [9.19, 10.12, 3.77], [2.41, 8.55, 2.91], [7.1, 3.06, 1.74], [7.02, 6.02, 8.72], [0.08, 5.57, 6.08], [1.38, 1.88, 0.05], [8.48, 3.74, 7.32]]}}, "density": {"method": "The volume that VASP's r²SCAN+rVV10 gave after the learned potential's quench.", "known_error": "It was 4% from the measured density (root mean square) in 45 oxide glasses and dense films.", "g_per_cm3": 2.87}, "thermal_conductivity": {"method": "Calculated by the harmonic theory of Allen and Feldman, in r²SCAN+rVV10 without spin, by our plane-wave PAW DFT code. That relaxed the cell's atoms again at its volume, to 0.003 eV/Å, and found its force constants by perturbation theory, at 500 eV and Γ. They were interpolated to 4×4×4 wavevectors, with the long-ranged forces of the Born charges. A mode's diffusivity sums its couplings to the others by the heat flux, and we gave that sum's delta function a Gaussian's standard deviation of 1.6 meV, which is four spacings of the lower half of the modes. The modes have Bose–Einstein statistics, and the structure is frozen at every temperature. Anharmonicity, the long free paths of sound waves, any electrons' heat and a film's interfaces are left out.", "known_error": "It usually reads low, and it failed its check on films. For about 55 bulk oxide glasses at room temperature, it gave a median 0.8 of the measured value, and 0.65 to 1.1 for eight in ten. About a quarter of those were measured as diffusivities, which we multiplied by our own heat capacities. For 19 oxide and nitride films the median was 0.8 too, but that range was 0.5 to 1.6, and it predicted the changes between one laboratory's films no better than assuming none. In–Zn and In–Ga–Zn oxides read 0.45 to 0.75, and no oxide of Hf or Zr could be checked. Other temperatures are nearly unchecked, and the cold values can be much lower still, as Si₃N₄'s was at 100 K.", "at_300_k_w_per_m_k": 1.21, "along_x_y_and_z_at_300_k_w_per_m_k": [1.22, 1.25, 1.17], "by_temperature_w_per_m_k": {"100 K": 0.487, "150 K": 0.754, "200 K": 0.953, "250 K": 1.1, "300 K": 1.21, "400 K": 1.36, "500 K": 1.45, "600 K": 1.51}}, "dielectric_response": {"method": "Perturbation theory in r²SCAN+rVV10 by our DFT code, on a shifted 2×2×2 mesh, with the ions' part from the harmonic modes at Γ. One soft mode can dominate that part in a cell.", "known_error": "These weren't themselves checked against measurements. In 356 oxide cells both constants were a median 2% above those of a method in VASP, whose static constant erred by about 25% against measured oxides. That one was 1.6 to 1.8 times too high for five of nine films with much La or Zr, and only 0.4 to 0.6 of the four highest measured constants, those of Nb₂O₅, SrTa₂O₆, LaLuO₃ and a bismuth borate.", "electronic_dielectric_constant": 3.16, "static_dielectric_constant": 7.12, "mean_born_charges_e": {"Al": 2.74, "N": -2.22, "O": -1.88, "Si": 3.25}}, "run_times": ["r²SCAN+rVV10 relaxation, perturbation theory with a field and Allen–Feldman sums in our DFT code (104 atoms): 373 s on 16 vCPUs (AMD EPYC)."]}